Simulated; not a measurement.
{"formula": "BiInS3", "space_group": "P2_1/m", "property": "point defect", "of": {"defect": "F on S's site", "site": ["S", "2e", 0.4269, 0.25, 0.1474]}, "method": {"name": "r²SCAN+rVV10 supercell at one k-point, searched from several starting structures in PBEsol, corrected for its size, and set against HSE06's band edges", "program": "VASP 6.6.1, with our DFT code for the band edges and the permittivity, and pydefect 0.10.1 for the correction", "known_error": "Twenty donors' levels were 0.15 eV from measured ones on average, but the seven deeper than 0.1 eV were 0.4 off and the worst 1.4; formation energies were 0.5 eV off for Schottky and Frenkel pairs, nearly all in halides, and a like calculation of neutral oxygen vacancies was 0.8 eV off."}, "notes": ["Charges from +1 to −1 were calculated, in a supercell of 50 atoms whose images lie 10.2 Å apart. There, at one mean-value k-point, away from Γ, VASP relaxed 13 defect structures with PBEsol, and then, with r²SCAN+rVV10, the best at each charge that the defect held. A relaxation stops, often at its first step in the second functional, once it is predicted to gain under 4 meV more in the first or 8 meV in the second, and that gain is counted. One that runs out of steps may have up to 50 meV left. The size correction (after Kumagai and Oba) uses a static permittivity of 14 to 48 by axis. Of three sites it is on the one that is lowest at a charge of +1, by 0.05 and 0.10 eV in PBEsol. Its other charges were started only there, and on another site its levels may differ.", "Only the nearest neighbours are listed, so longer bonds may be left out.", "The remaining notes are on the crystal's structure and ground state.", "Without spin–orbit coupling, the gap in r²SCAN+rVV10 of a compound of Pb, Bi or Po can be far wider than the real one, as it is in PbTe and Bi₂Te₃.", "With spin–orbit coupling a gap in r²SCAN+rVV10 is usually too narrow, so it needn't be nearer the real one than the gap without."], "caution": "Some of these results are doubtful; see the notes after them.", "values": {"host_band_gap_eV": 1.97, "stable_charges": [1, 0], "further_charges_may_be_stable": true, "transition_levels": [{"charges": "+1/0", "above_valence_band_eV": 1.91, "below_conduction_band_eV": 0.06, "kind": "electron localised at the defect"}], "formation_energy_with_fermi_level_at_valence_band_top_eV": {"+1": -0.73, "0": 1.18}, "formation_energy_with_fermi_level_in_mid_gap_eV": 0.25, "growth_for_these_energies": {"favours_the_defect": "most", "chemical_potentials_from_elements_at_0_K_eV": {"F": -3.5, "S": -0.63}, "in_equilibrium_with": ["the phases into which the crystal would decompose, in its place", "solid Bi₂S₃ from the Materials Project", "solid Bi₃In₅S₁₂ from the Materials Project", "solid BiF₃ from the Materials Project", "solid Bi₃In₄S₁₀ from the Materials Project"]}, "unpaired_electrons": {"+1": 0, "0": 1}}, "structure": {"cell": {"a": 6.535, "b": 3.887, "c": 9.791, "beta": 92.66}, "sites": [["Bi", "2e", 0.1092, 0.25, 0.3512], ["In", "2e", 0.7436, 0.25, 0.9946], ["S", "2e", 0.0713, 0.25, 0.851], ["S", "2e", 0.4269, 0.25, 0.1474], ["S", "2e", 0.748, 0.25, 0.4799]], "relaxed_in": "r²SCAN+rVV10", "starting_structure": "a calculated one from the Materials Project"}, "ground_state": {"method": "r²SCAN+rVV10", "program": "our DFT code", "energy_above_hull_meV_per_atom": 29, "magnetic_order": "none"}, "notes_on_the_results": {"notes": ["Aligned by the mean electrostatic potential, HSE06's valence-band top lies 0.27 eV below r²SCAN+rVV10's, and its conduction-band bottom 0.12 eV above r²SCAN+rVV10's, whose gap is 1.58 eV with the supercell's settings. These values leave out spin–orbit coupling, which narrows the ground state's gap by 0.50 eV. Unless it is said below, a deep level stays put while those edges move, so its depth changes by that edge's shift.", "At the level (+1/0) the electron is localised on a single Bi (one with 5 S neighbours). Its energy is taken from the orbital that it fills, in the distorted cell with that orbital empty, since r²SCAN would spread it out, and moves with the conduction-band bottom from r²SCAN to HSE06. It isn't known whether the defect can turn negative, since no starting structure put a second electron into the first one's distortion.", "At a charge of +1, it has 3 In at 2.37 to 2.48 Å and 1 Bi at 3.14 Å, where S had 3 In at 2.61 Å and 1 Bi at 2.95 Å, and lies 0.5 Å off the site. At a charge of 0 the defect has the localised electron. 53% of its orbital is on one Bi, with 8% on one S and 14% in all on two more Bi nearby. The first Bi's 5 bonds to S, of 2.61 to 3.00 Å, change by between −0.07 and +0.48 Å. The Bi moves 0.32 Å relative to those neighbours.", "These energies put the crystal 23 meV per atom above its competing phases of other formulas, which is within the functional's error, so it is taken as level with them, which narrows the chemical potentials' range or fixes them.", "These further numbers aren't settled. The distortion that traps the electron costs 0.62 eV, so that its light would peak at 1.29 eV.", "F₂ is taken as no richer than at 1000 K and 1 bar, and all else is at 0 K. With the Fermi level less than 0.73 eV above the valence-band top its energy is below zero, so it would form until it had pushed the Fermi level back.", "The remaining notes are on the crystal's structure and ground state.", "The crystal lies 29 meV per atom above another structure of this formula, one built by analogy with a form of InSbS₃, in space group Pnma."]}, "run_times": {"this_property": ["Our DFT code, r²SCAN single point, 2 runs (10 atoms): 7 s (36 k-points) and 39 s (150 k-points) on 4 vCPUs.", "Our DFT code, r²SCAN single point with band energies (10 atoms, 36 k-points, bands at 102 k-points): 7 s on 16 vCPUs (Intel Xeon).", "Our DFT code, r²SCAN single point with band energies, 4 runs (10 atoms): from 8 s (72 k-points, bands at 4 k-points) to 15 s (36 k-points, bands at 46 k-points) on 4 vCPUs (Intel Xeon), summing to 48 s.", "Our DFT code, HSE06 single point with band energies (10 atoms, 36 k-points, bands at 5 k-points): 73 s on 16 vCPUs (AMD EPYC).", "Our DFT code, r²SCAN DFPT Γ-point phonons, permittivity and Born charges with their ground state (10 atoms, 60 k-points, further k-points of its own for the field's response): 84 s on 4 vCPUs (AMD EPYC 9R45).", "pydefect, finite-size charge corrections, 19 runs: 2 to 4 s each on 4 vCPUs (AMD EPYC), summing to 51 s.", "Its runs, timed or not, include those on the perfect crystal, and any on an element, but not those behind its hull of competing phases."]}}